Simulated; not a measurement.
{"formula": "Li2AgF6", "space_group": "P4_2/mnm", "property": "orbital make-up of the electronic states", "method": {"name": "r²SCAN, with Löwdin's projections of the states", "program": "our DFT code", "known_error": "In our tests on 61 crystals, our DFT code and VASP agreed within 0.05 eV on a centre and 1 point on a share nine times in ten, but another choice of orbitals often changes a share by 10 to 60% of itself, and typically moves a centre by 0.1 eV, or by 0.3 for an early metal's d and 0.7 for a metal's p."}, "notes": ["Our DFT code projects the states on free atoms' orbitals, made orthogonal by Löwdin's method, and our own script averages over energy, so counts and shares are approximate.", "A shell's centre is the mean energy of the middle 80% of its filled states, over all its element's atoms, and its marks are the means around their 10% and 90% points. Its count includes its share of the bonds, so a formally empty shell has one too.", "What a shell has below the lowest energy that is counted, as in the 2s bands of N, O and F, is left out, so its count can be short.", "Energies are from the valence-band top, and states are counted down to −12 eV. A shell may have gaps between its marks, so its centre is a mean and needn't be a level. Weight in a distant band can pull a mark far out, and the centre too.", "The shares of the highest filled and the lowest empty state are means over any states that are degenerate with them. Those within 0.3 eV can differ, since a flatter band nearby can outweigh that state.", "The rest of the states lies in shells that aren't named, such as most elements' outer s, or in no orbital, as between the atoms. Most metals' empty p shells aren't projected on, so their neighbours' counts and shares take in part of that weight.", "The remaining notes are on the crystal's structure and ground state.", "r²SCAN can choose the wrong magnetic order, or give one to a crystal that really has none."], "caution": "The crystal's structure or ground state is in some doubt; see the notes after the results.", "values": {"filled_shells": {"Ag 4d": {"electrons_per_atom": 8.6, "centre_eV": -4.89, "lower_mark_eV": -6.6, "upper_mark_eV": -1.4}, "F 2p": {"electrons_per_atom": 5.6, "centre_eV": -2.55, "lower_mark_eV": -5.0, "upper_mark_eV": -1.3}}, "shares_within_0.3_eV_of_the_valence_band_top_percent": {"F 2p": 63, "Ag 4d": 34, "the rest": 2}, "shares_within_0.3_eV_of_the_conduction_band_bottom_percent": {"F 2p": 59, "Ag 4d": 38, "the rest": 2}, "shares_of_the_highest_filled_state_percent": {"F 2p": 66, "Ag 4d": 32, "the rest": 2}, "shares_of_the_lowest_empty_state_percent": {"F 2p": 59, "Ag 4d": 39, "the rest": 2}}, "structure": {"cell": {"a": 4.749, "c": 8.928}, "sites": [["Li", "4e", 0, 0, 0.3418], ["Ag", "2a", 0, 0, 0], ["F", "4f", 0.3101, 0.3101, 0], ["F", "8j", 0.3105, 0.3105, 0.337]], "relaxed_in": "r²SCAN", "starting_structure": "a calculated one from the Materials Project"}, "ground_state": {"method": "r²SCAN", "program": "our DFT code", "energy_above_hull_meV_per_atom": 0, "magnetic_order": "antiferromagnetic"}, "notes_on_the_results": {"notes": ["The remaining notes are on the crystal's structure and ground state.", "Without a U, the gap in r²SCAN of a compound with moments on an open d shell can be several times too narrow."]}, "run_times": {"this_property": ["Our DFT code, r²SCAN single point with density of states (36 atoms, 72 k-points, 504-point k-mesh for the density of states, spin-polarised): 2.5 min on 16 vCPUs (Intel Xeon)."]}}